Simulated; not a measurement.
{"step": "SiIOC(CH3)(CHC(CH3)(O))* → acac* + SiI*", "abbreviations": {"acac": "acetylacetonate, C5H7O2"}, "face": "ScSi(010)", "about": "Part of a network of reactions for the thermal atomic layer deposition of ScSi on itself. The slab was cut from the crystal at rev-vdW-DF2's lattice (a = 3.975, b = 9.870, c = 3.658 Å), and is 7.6 Å thick, with its lowest 50% of atoms held and Sc and Si outermost. In rev-vdW-DF2 it had the lowest surface energy of 26 endings of 9 low-index faces that aren't polar, each in its smallest cell, at chemical potentials midway between those of the film's equilibria with its two neighbouring solids. In rev-vdW-DF2's tests of this slab with Cl, CO and an adatom, a finer k-mesh than the energies' moved an energy of adsorption by up to 0.01 eV (0.6%), a wider cell (where the site was the same) by 0.007 eV (0.3%), and more held layers by 0.02 eV (1.1%), where the percentages are of those energies' mean size. Its low work function can bring the program's warning of density in the vacuum, but 7.5 Å more vacuum moved the energies of HN(CH₃)₂, CH₃ and Br by at most 0.001 eV (0.1% of their binding).", "method": "Plane-wave PAW DFT in our DFT code. rev-vdW-DF2 made the structures and vibrations, from starts that learned potentials proposed, and r²SCAN+rVV10, optB88-vdW and RPBE are single points on those structures. optB88-vdW is close kin to rev-vdW-DF2, so their agreement shows little, and RPBE has no dispersion, so it binds large fragments too weakly. A star marks what is adsorbed. Each fragment is alone in its cell on a clean face, where a film that grows is crowded and rough. Energies are electronic, with no zero-point energy unless they say so. The slab is Sc32Si32, with its lowest 32 atoms held, in a cell of 1.16 nm² by 25 Å, with a dipole correction. Its k-mesh is 2×2 shifted for structures and 3×3 for energies, which are extrapolated from a Gaussian smearing of 0.2 eV. Each energy had a search for lower electronic states. rev-vdW-DF2's also tested for a magnet, and the other methods have spin only where it found one. Wavenumbers are with the slab held still, so by the reduced mass the stretch of a bond to one of its atoms is too low, by up to about half where that atom is much the lighter. Reactants and products are each at their lowest found, and apart, from runs that aren't among those timed here. Atoms count as bonded within 1.22 times the sum of their covalent radii plus 0.1 Å, and hollows of different stacking aren't told apart.", "search": "The learned potential PET-MAD began 18 scans and 40 guesses with the bonds half made, and refined the lowest. A second search began from a low pose of SiIOC(CH3)(CHC(CH3)(O))* that DFT had relaxed, and DFT also tried pulling that apart. DFT tried 1 of the lowest paths, and a lower one may exist. Moves between sites and conformers are taken to be faster than the step. One calculator jumped between all these structures, which is the likely cause of any warning on its trajectory's energy.", "known_errors": ["Against 15 barriers of small molecules on Ru, Rh, Ir and NiAl, derived from measurements (three are those of functionals that match molecular beams, one of them RPBE), the mean absolute error was 0.41 eV (46% of the mean size) in rev-vdW-DF2, 0.50 (55%) in r²SCAN+rVV10, 0.35 (39%) in optB88-vdW and 0.16 (18%) in RPBE. On average rev-vdW-DF2 put the 7 from the gas 0.56 eV (77%) too low, the 5 splittings on the surface 0.29 eV (31%) too low and the 3 recombinations 0.28 eV (22%) too high. In rev-vdW-DF2, 29 differences between them of over 0.2 eV (0.87 on average) were 58% off, and 86% had the right sign. So rev-vdW-DF2 missed our pass mark (0.2 eV and 25%, with differences under 50% off and 85% right in sign). RPBE met it. Trends between faces are barely tested. No measured case had a halogen, a precursor or a large ligand, or was on Mo or a silicide.", "A random 162 steps were searched again on PET-MAD alone, about three times as hard and from another seed. In rev-vdW-DF2 its top was over 0.1 eV lower (about 14% of a typical barrier) in 24, and that much higher in 11. Only 10 of the lower ones were converged saddles that lead to the products, and those were at most 0.5 eV lower.", "As a test of the program alone, VASP made r²SCAN+rVV10 single points on the same structures for 1099 steps of smaller fragments without spin. Its barriers differed from our DFT code's by a mean 0.004 eV (0.6% of their mean size), and by at most 0.03."], "outcome": "On the lowest proposed path DFT couldn't converge this step's saddle, so the barrier is only an estimate, which may be too high or too low. The top is no stationary point: DFT relaxed it with its reacting coordinates held where PET-MAD's path was highest, and with springs on any other bond within the adsorbate that was about to part. Its distances from the slab were held too, as a first relaxation slid away from that point or was otherwise unsound. ", "reaction_energy_eV": {"rev-vdW-DF2": -0.74, "r²SCAN+rVV10": -0.81, "optB88-vdW": -0.73, "RPBE": -0.99, "range": "0.26 eV, 32% of their mean size (0.08 eV without RPBE)", "signs": "agree"}, "in_rev-vdW-DF2": {"apart": {"SiIOC(CH3)(CHC(CH3)(O))*": "C to 1 Sc (×2); O to 1 Sc (×2); C to 2 Sc; Si to 3 Sc and 1 Si; I to 1 Sc", "acac*": "O to 1 Sc (×2); C to 1 Sc (×2)", "SiI*": "Si to 2 Sc and 1 Si; I to 2 Sc"}, "at_the_top": {"bonds_to_the_slab_Å": {"C5–Sc(s)": [2.54], "O6–Sc(s)": [2.04], "C7–Sc(s)": [2.73], "C9–Sc(s)": [2.45, 2.56], "C10–Sc(s)": [2.53], "O14–Sc(s)": [2.54], "Si15–Si(s)": [2.41], "Si15–Sc(s)": [2.56, 3.12, 3.12], "I16–Sc(s)": [2.9]}, "own_bonds_Å": {"C1–C5": 1.51, "C5–O6": 1.34, "C5–C7": 1.38, "C7–C9": 1.46, "C9–C10": 1.52, "C9–O14": 1.44, "O14–Si15": 1.68, "Si15–I16": 2.89}, "bader_charge_e": -1.97, "bader_charges_e": {"C1": -0.02, "C5": 0.55, "O6": -1.15, "C7": -0.09, "C9": 0.11, "C10": -0.08, "O14": -1.35, "Si15": 0.59, "I16": -0.55}, "work_function_eV": {"clean": 2.93, "with_it": 3.83}, "d_band_centre_of_the_bonded_atoms_when_clean_eV": 1.38, "largest_move_of_a_slab_atom_Å": 0.58, "wavenumbers_cm-1": "37 44 65 73 88 107 136 159 170 197 222 236 246 264 286 315 343 381 405 451 566 618 647 762 863 887 934 966 972 991 1049 1173 1199 1315 1321 1341 1390 1398 1444 1456 1516 2788 2793 2899 2945 2960 2988 3058", "structure_Å": "C1 0.00 0.00 2.91; H2 -0.04 -1.10 3.01; H3 0.75 0.31 2.15; H4 0.42 0.40 3.85; C5 -1.35 0.60 2.60; O6 -1.38 1.89 2.25; C7 -2.47 -0.20 2.59; H8 -2.31 -1.27 2.75; C9 -3.81 0.17 2.17; C10 -4.90 -0.76 2.67; H11 -5.89 -0.59 2.18; H12 -5.10 -0.63 3.75; H13 -4.61 -1.82 2.51; O14 -4.10 1.55 2.47; Si15 -5.17 2.59 1.70; I16 -7.62 1.84 3.04; Sc(s) -2.45 1.60 0.54; Sc(s) -4.75 -0.84 0.14; Si(s) -5.06 1.79 -0.56; Sc(s) -5.27 4.52 0.02; Sc(s) -7.75 1.78 0.14"}}, "notes": ["Past the top further bonds part, to give acac* + I* + Si*, so the path doesn't end at the equation's products, and any backward rate follows only from detailed balance."], "run_times": ["a search for a fragment's poses with the learned potential PET-MAD (80 atoms): 889 s on 16 vCPUs (AMD EPYC).", "a search for a step's saddles with the learned potential PET-MAD, 2 runs (80 atoms): 930 to 1,569 s each on 16 vCPUs (AMD EPYC, Intel Xeon).", "rev-vdW-DF2 search for a saddle and its ends in our DFT code, with the learned potential PET-MAD choosing the steps, 2 runs (80 atoms): 3,741 to 11,294 s each on 16 vCPUs (Intel Xeon).", "rev-vdW-DF2 relaxation of a slab in our DFT code (64 atoms): 66 s on 16 vCPUs (Intel Xeon).", "rev-vdW-DF2 single point on a slab in our DFT code, with a search for lower electronic states, 3 runs (64 to 80 atoms): 26 to 597 s each on 16 vCPUs (AMD EPYC, Intel Xeon).", "r²SCAN+rVV10 single point on a slab in our DFT code, with a search for lower electronic states, 2 runs (64 to 80 atoms): 99 to 209 s each on 16 vCPUs (AMD EPYC, Intel Xeon).", "optB88-vdW single point on a slab in our DFT code, with a search for lower electronic states, 2 runs (64 to 80 atoms): 34 to 156 s each on 16 vCPUs (AMD EPYC, Intel Xeon).", "RPBE single point on a slab in our DFT code, with a search for lower electronic states, 2 runs (64 to 80 atoms): 48 to 73 s each on 16 vCPUs (Intel Xeon).", "rev-vdW-DF2 relaxation of a held top in our DFT code, with the learned potential PET-MAD choosing the steps (80 atoms): 83 s on 16 vCPUs (AMD EPYC).", "rev-vdW-DF2 force constants of an adsorbate by finite differences in our DFT code, 3 runs (80 atoms): 413 to 909 s each on 16 vCPUs (AMD EPYC, Intel Xeon)."]}